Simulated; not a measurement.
{"conductor": "Hf (hcp)", "boundary": "(20-23)[1-210] symmetric tilt boundary", "disorientation_deg": 79, "series": ["The resistance of grain boundaries in Hf (hcp): symmetric tilt about [1-210]", "The resistance of grain boundaries in Hf (hcp): twins by 180° about the boundary's normal", "The resistance of the (20-23)[1-210] symmetric tilt boundary in hcp conductors"], "method": "Landauer transmission at zero bias between two semi-infinite perfect crystals, from plane-wave PAW DFT in our DFT code, in r²SCAN, PBEsol, LAK (the meta-GGA of Lebeda, Aschebrock and Kümmel) and PBEsol+SOC (with spin–orbit coupling), all on one structure. The junction's potential comes from a slab of 106 atoms, with about 15 Å or more of each crystal, k-points that span 38 Å or more, a Gaussian smearing of 0.1 eV and no search for lower electronic states. Each crystal's potential comes from a bulk run of its own. The plane waves fade out smoothly around 330 eV in r²SCAN, 300 eV in PBEsol, 570 eV in LAK and 300 eV in PBEsol+SOC. The conductance per area, G, is averaged over the electrons' energies at 300 K, with the atoms at rest, and is summed over 463 inequivalent k-points in r²SCAN, which the program refined. With G₁ and G₂ the perfect crystals' ballistic conductances, the specific resistance is 1/G − (1/G₁ + 1/G₂)/2, a formula that takes the arriving electrons' directions to be randomised. 1 fΩ m² is 10⁻¹⁵ Ω m². In r²SCAN, PBEsol, LAK and PBEsol+SOC we left out the program's second self-consistent run, at 300 K and on refined k-points.", "structure_found_by": "The clean boundary is flat, ordered and at 0 K. 3,027 trials on interatomic potentials, ranked by the learned potential PET-MAD, proposed its forms. r²SCAN relaxed the best in a periodic bicrystal, whose boundaries are about 14 Å apart, and this is the lowest that ended soundly, or the simplest that ties with it. It was then set between two perfect crystals at r²SCAN's lattice, which were held at the offset of that bicrystal's grains, and r²SCAN relaxed the 27 Å between them again, in a slab with about 7 Å or more of each.", "tests": "On 15 ordered grain boundaries in 11 conductors, 25 Å of each crystal in the slab changed the resistance by at most 0.5%. Relaxing a region about 10 Å thicker around each of those boundaries changed its resistance by at most 2%. As a second code, SIESTA with TBtrans repeated 200 of our smaller ordered boundaries in PBEsol, on the same structures and by the same formula. Of those, 95 had a guest, and 183 were drawn at random. It gave no result on 2 more. Our DFT code's whole resistance differed from SIESTA's by a median 1.3%, and by at most 20%.", "lab_check": "This method missed its lab check. As a share of what measured polycrystals show for each boundary crossed, which is itself uncertain by up to twofold, the median resistance of clean coincidence boundaries was about 90% in Al, 20% in Cu and 20% in Ni. Against less certain measurements it was about 50% in Au and 80% in Mo. Aluminium's coherent twin resisted 9 times as much as in its one measurement, in each of two programs. Earlier studies by this method missed too, as real boundaries in bulk metals resisted more than the calculated ones.", "results": {"r²SCAN": {"specific_resistance_fOhm_m2": 2.12, "conductance_per_fOhm_m2": 0.2515, "perfect_crystal's_ballistic_conductance_per_fOhm_m2": 0.54, "percent_of_channels_reflected": 53.4, "program's_estimate_of_the_k_sum's_error_in_the_conductance_percent": 0.8}, "PBEsol": {"specific_resistance_fOhm_m2": 2.2, "conductance_per_fOhm_m2": 0.2492, "perfect_crystal's_ballistic_conductance_per_fOhm_m2": 0.551, "percent_of_channels_reflected": 54.8, "program's_estimate_of_the_k_sum's_error_in_the_conductance_percent": 0.7}, "LAK": {"specific_resistance_fOhm_m2": 2.18, "conductance_per_fOhm_m2": 0.2452, "perfect_crystal's_ballistic_conductance_per_fOhm_m2": 0.526, "percent_of_channels_reflected": 53.4, "program's_estimate_of_the_k_sum's_error_in_the_conductance_percent": 0.8}, "PBEsol+SOC": {"specific_resistance_fOhm_m2": 2.26, "conductance_per_fOhm_m2": 0.2432, "perfect_crystal's_ballistic_conductance_per_fOhm_m2": 0.541, "percent_of_channels_reflected": 55.0, "program's_estimate_of_the_k_sum's_error_in_the_conductance_percent": 0.8}}, "range_across_methods_as_percent_of_their_mean": 6.3, "resistivity_that_one_such_boundary_across_a_line_every_10_nm_would_add_uOhm_cm": {"r²SCAN": 21.2, "PBEsol": 22.0, "LAK": 21.8, "PBEsol+SOC": 22.6}, "copper_calculated_likewise": {"boundary": "Σ5 (210)[001] symmetric tilt boundary", "specific_resistance_fOhm_m2": {"r²SCAN": 0.142, "PBEsol": 0.14, "LAK": 0.146}, "this_boundary's_over_that": {"r²SCAN": 15, "PBEsol": 16, "LAK": 15}}, "the_boundary": {"about": "In r²SCAN, for the clean boundary in the periodic bicrystal. A bond joins atoms within 3.84 Å. An atom is disturbed if its neighbours lie, as a root mean square, over a tenth of the shortest bond from their places in either grain.", "lattice_constants_A": [3.198, 3.198, 5.047], "energy_J_m2": 0.799, "excess_volume_A3_per_A2": 0.09, "repeat's_area_A2": 41.8, "the_boundary's_plane_is": "no mirror or glide plane", "disturbed_atoms_per_nm2": 21.5, "net_bonds_missing_per_nm2": 0.0, "shortest_distances_A": {"bicrystal": {"Hf–Hf": 2.78}, "bulk": {"Hf–Hf": 3.13}}}, "its_electrons": {"method": "r²SCAN", "percent_reflected_at_0.15_eV_below_the_Fermi_level_at_it_and_0.15_eV_above": [52, 53, 59]}, "structure": {"repeat_in_the_plane_A": [[3.1985, 0.0, 0.0], [-1.5992, 13.0738, 0.0]], "lower_crystal": {"fills_the_heights_below_A": 0.596, "vectors_A": [[-3.1985, 0.0, 0.0], [1.5992, -13.0738, 0.0], [1.5992, -5.6566, 1.0692]], "atoms_A": [["Hf", -2.399, 9.619, 7.457], ["Hf", -0.8, 12.154, 6.566]]}, "atoms_between_A": [["Hf", 2.399, 4.336, 1.039], ["Hf", 2.399, 1.212, 1.222], ["Hf", -0.8, 11.758, 2.121], ["Hf", -0.8, 8.64, 2.291], ["Hf", 0.8, 6.102, 3.17], ["Hf", 0.8, 2.967, 3.357], ["Hf", 2.399, 0.437, 4.271], ["Hf", 0.8, 10.411, 4.45], ["Hf", -0.8, 7.872, 5.3], ["Hf", 2.399, 4.728, 5.471], ["Hf", 0.8, 2.183, 6.398], ["Hf", -0.8, 12.168, 6.632], ["Hf", 0.8, 9.671, 7.464], ["Hf", 0.8, 6.512, 7.568], ["Hf", 2.399, 3.908, 8.488], ["Hf", 2.399, 0.802, 8.769], ["Hf", -0.8, 8.337, 9.686], ["Hf", -0.8, 11.404, 9.78], ["Hf", 0.8, 5.708, 10.467], ["Hf", 0.8, 2.528, 10.842], ["Hf", 2.399, 0.091, 12.068], ["Hf", -0.8, 7.512, 12.386], ["Hf", 0.8, 10.19, 12.405], ["Hf", 2.399, 4.401, 12.768], ["Hf", 0.8, 2.074, 13.953], ["Hf", 0.8, 6.273, 14.519], ["Hf", -0.8, 11.939, 14.686], ["Hf", -0.8, 8.904, 15.006], ["Hf", 2.399, 4.191, 16.143], ["Hf", 2.399, 1.124, 16.295], ["Hf", 0.8, 6.933, 17.225], ["Hf", 0.8, 10.183, 17.254], ["Hf", -0.8, 12.589, 18.332], ["Hf", 0.8, 2.631, 18.45], ["Hf", 2.399, 5.213, 19.307], ["Hf", -0.8, 8.342, 19.432], ["Hf", 0.8, 10.836, 20.376], ["Hf", 2.399, 0.917, 20.584], ["Hf", 0.8, 3.461, 21.456], ["Hf", 0.8, 6.582, 21.605], ["Hf", -0.8, 9.098, 22.51], ["Hf", -0.8, 12.219, 22.691], ["Hf", 2.399, 1.69, 23.595], ["Hf", 2.399, 4.821, 23.761], ["Hf", 0.8, 7.348, 24.646], ["Hf", 0.8, 10.468, 24.831], ["Hf", -0.8, 13.001, 25.726], ["Hf", 0.8, 3.057, 25.904], ["Hf", 2.399, 5.588, 26.794], ["Hf", -0.8, 8.711, 26.97]], "upper_crystal": {"fills_the_heights_above_A": 27.418, "vectors_A": [[3.1985, 0.0, 0.0], [-1.5992, 13.0738, 0.0], [-1.5992, 5.6566, 1.0692]], "atoms_A": [["Hf", 3.998, 3.455, 21.448], ["Hf", 2.399, 0.92, 20.557]]}}, "run_times": ["r²SCAN relaxation between two leads, in our DFT code (78 atoms): 376 s on 32 vCPUs (AMD EPYC 9755).", "r²SCAN transmission in our DFT code (106 atoms): 2,754 s on 32 vCPUs (Intel Xeon).", "PBEsol transmission in our DFT code (106 atoms): 1,150 s on 32 vCPUs (AMD EPYC).", "LAK transmission in our DFT code (106 atoms): 5,106 s on 32 vCPUs (Intel Xeon).", "PBEsol+SOC transmission in our DFT code (106 atoms): 497 s on one H100."]}